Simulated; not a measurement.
{"step": "MoO2I2* → MoOI2* + O*", "covered_by": "Si*, 6 in the cell, or 5.4 a nm²", "face": "Mo(321)", "about": "Part of a network of reactions for the thermal atomic layer deposition of Mo on itself. The slab was cut from the crystal at rev-vdW-DF2's lattice (a = 3.149 Å), and is 8.2 Å thick, with its lowest 45% of atoms held. It has narrow (110) terraces, between close-packed steps. In rev-vdW-DF2's tests of this slab with Cl, CO and an adatom, a finer k-mesh than the energies' moved an energy of adsorption by up to 0.02 eV (0.9%), a wider cell (where the site was the same) by 0.010 eV (0.5%), and more held layers by 0.007 eV (0.4%), where the percentages are of those energies' mean size.", "method": "Plane-wave PAW DFT in our DFT code. rev-vdW-DF2 made the structures and vibrations, from starts that learned potentials proposed, and r²SCAN+rVV10, optB88-vdW and RPBE are single points on those structures. optB88-vdW is close kin to rev-vdW-DF2, so their agreement shows little. RPBE has no dispersion, so it binds large fragments too weakly, to the slab and to each other. A star marks what is adsorbed. Energies are electronic, with no zero-point energy unless they say so. PET-MAD ran with D3 dispersion. The slab is Mo66, with its lowest 30 atoms held, in a cell of 1.11 nm² by 25 Å, with a dipole correction. Its k-mesh is 2×2 shifted for structures and 3×3 for energies, which are extrapolated from a Gaussian smearing of 0.2 eV. Each energy had a search for lower electronic states. rev-vdW-DF2's also tested for a magnet, and the other methods have spin only where it found one. In a bond or a structure the slab's atoms are marked (s) and the layer's (l), and z is from the slab's highest atom under the layer alone. Atoms count as bonded within 1.22 times the sum of their covalent radii plus 0.1 Å, and hollows of different stacking aren't told apart. Wavenumbers are with the slab held still, so by the reduced mass the stretch of a bond to one of its atoms is too low, by up to about half where that atom is much the lighter. The layer is held still too, so the stretch of a heavy atom's bond to one of its light atoms can be several times too low. The layer serves as the surface. Its atoms stay near their places in the lowest arrangement found in which all touch the slab, and none of the slab's moves by over about 1.8 Å. Each energy is taken against that layer alone. Whatever the equation names is added to the whole layer. Whether such a layer would form, or last at a process's temperature, isn't tested here. Each reactant and product is at its lowest found, in a cell of its own with the whole layer.", "the_layer_alone_in_rev-vdW-DF2": {"copies_by_their_bonds": {"Si to 6 Mo": 6}, "contacts_of_bonding_length_between_copies": {"Si–Si": 6}}, "search": "The learned potential PET-MAD began 18 scans and 40 guesses with the bonds half made, and refined the lowest. DFT tried 2 of its lowest paths, and a lower one may exist. Moves between sites are taken to be faster than the step.", "known_errors": ["Against 15 barriers of small molecules on Ru, Rh, Ir and NiAl, derived from measurements (three are those of functionals that match molecular beams, one of them RPBE), the mean absolute error was 0.41 eV (46% of the mean size) in rev-vdW-DF2, 0.50 (55%) in r²SCAN+rVV10, 0.35 (39%) in optB88-vdW and 0.16 (18%) in RPBE. On average rev-vdW-DF2 put the 7 from the gas 0.56 eV (77%) too low, the 5 splittings on the surface 0.29 eV (31%) too low and the 3 recombinations 0.28 eV (22%) too high. In rev-vdW-DF2, 29 differences between them of over 0.2 eV (0.87 on average) were 58% off, and 86% had the right sign. So rev-vdW-DF2 missed our pass mark (0.2 eV and 25%, with differences under 50% off and 85% right in sign). RPBE met it. Trends between faces are barely tested. No measured case had a halogen, a precursor or a large ligand, or was on Mo or a silicide.", "In all 26 whole reactions that were checked against tabulated enthalpies (of metal halides, carbonyls and RuO₄), all four methods put the way from the gaseous precursor to the film too far uphill, by a mean 1.6 to 1.9 eV a molecule (47% to 57% of the mean size). Their spread doesn't show this error, and how it's shared among the steps is unknown.", "That check is of clean faces. Among spectators only two values were checked, water's binding among O on Ru and CO's barrier to burning among O on Rh (with 0.44 of a layer, against the measured 0.5), and the mean absolute error was 0.18 eV (20% of the mean size) in rev-vdW-DF2, 0.33 (37%) in r²SCAN+rVV10, 0.18 (21%) in optB88-vdW and 0.27 (30%) in RPBE. These are too few for a pass.", "A lower arrangement may exist. A fragment that is no step's reactant has seldom had such a start.", "Of 161 random states and tops on covered faces, a search twice as long from another seed found one lower by over 0.1 eV for 29 (18%), by 1.12 eV at most, and only a higher one for 25. It found one for 1 of the 2 that had none.", "In 14 random cases with no spin in the narrower cells, VASP's r²SCAN+rVV10 gave the saddles' heights over their two ends within 0.008 eV of this program's on average (1.0% of their mean size), and 0.04 eV at worst."], "outcome": "The top is a saddle that was converged on DFT's forces, with a negative curvature along its mode. DFT relaxations from its two sides gave the structures before and after it. Those could stop at 0.05 eV/Å, so either may be a shelf and no true minimum.", "top_above_the_reactants_eV": {"covered": {"rev-vdW-DF2": 0.34, "r²SCAN+rVV10": 0.4, "optB88-vdW": 0.33, "RPBE": 0.38, "range": "0.07 eV, 19% of their mean size (0.07 eV without RPBE)"}, "clean": {"rev-vdW-DF2": 0.19, "r²SCAN+rVV10": 0.18, "optB88-vdW": 0.15, "RPBE": 0.09}}, "top_above_the_free_molecule_eV": {"covered": {"rev-vdW-DF2": -4.15, "r²SCAN+rVV10": -4.57, "optB88-vdW": -4.1, "RPBE": -1.89, "range": "2.68 eV, 73% of their mean size (0.47 eV without RPBE)", "signs": "agree"}, "clean": {"rev-vdW-DF2": -6.87, "r²SCAN+rVV10": -7.63, "optB88-vdW": -6.74, "RPBE": -4.72}}, "rise_of_the_top_from_the_clean_face_eV": {"rev-vdW-DF2": 2.72, "r²SCAN+rVV10": 3.06, "optB88-vdW": 2.64, "RPBE": 2.83, "range": "0.42 eV, 15% of their mean size (0.42 eV without RPBE)", "signs": "agree"}, "rates": {"about": "By transition-state theory, at kT/h over the highest in free energy of the top and the two sides, with no tunnelling, diffusion or count of equivalent paths. Where two fragments meet, a constant is per site, and is to be multiplied by both coverages. The adsorbate's atoms vibrate harmonically on a rigid slab, with imaginary modes and those under 50 cm⁻¹ raised to that, which understates the entropy of what is loosely bound. They leave out the layer's own vibrations and the entropy of its arrangements. The products apart have no energy here, so no rise to them is counted.", "°C": [200, 300, 400], "forward": {"rev-vdW-DF2_zero_point_change_to_the_top_eV": -0.01, "rev-vdW-DF2_prefactor_over_the_top_at_300_°C_per_s": "5.4e+12", "log10_rate_constant_per_s": {"rev-vdW-DF2": [9.2, 9.8, 10.3], "r²SCAN+rVV10": [8.6, 9.3, 9.8], "optB88-vdW": [9.4, 10.0, 10.4], "RPBE": [8.8, 9.5, 10.0], "range": [0.8, 0.7, 0.6], "range_without_RPBE": [0.8, 0.7, 0.6]}}, "from_the_gas": {"about": "Of an ideal gas that is trapped at every collision, and then either leaves or takes this step, on 15 sites a nm².", "collisions_per_site_and_s_at_10_Pa": [4100.0, 3800.0, 3500.0], "log10_chance_per_collision": {"rev-vdW-DF2": [0.0, 0.0, 0.0], "r²SCAN+rVV10": [0.0, 0.0, 0.0], "optB88-vdW": [0.0, 0.0, 0.0], "RPBE": [0.0, 0.0, 0.0], "range": [0.0, 0.0, 0.0], "range_without_RPBE": [0.0, 0.0, 0.0]}}}, "in_rev-vdW-DF2": {"apart": {"MoO2I2*": "Mo to 4 Mo and 1 Si; I to 1 Mo; I to 2 Mo; O to 1 Si; O to 2 Mo and 1 Si"}, "along_the_path": {"before": {"eV_against_the_top_on_the_structures_mesh": -0.06, "parting_Mo1–O5_Å": 2.18, "bonded": "Mo to 4 Mo and 1 Si; I to 1 Mo; I to 2 Mo; O to 1 Mo and 1 Si; O to 2 Si"}, "top": {"eV_against_the_top_on_the_structures_mesh": 0.0, "parting_Mo1–O5_Å": 2.63, "bonded": "Mo to 4 Mo and 2 Si; I to 1 Mo; I to 2 Mo; O to 1 Mo and 1 Si; O to 2 Si"}, "after": {"eV_against_the_top_on_the_structures_mesh": -0.17, "parting_Mo1–O5_Å": 3.38, "bonded": "Mo to 4 Mo and 2 Si; I to 1 Mo; I to 2 Mo; O to 1 Mo and 1 Si; O to 1 Mo and 2 Si"}}, "at_the_top": {"bonds_to_the_slab_Å": {"Mo1–Mo(s)": [2.48, 2.55, 3.0, 3.0], "Mo1–Si(l)": [2.97, 3.17], "I2–Mo(s)": [2.85], "I3–Mo(s)": [2.88, 2.93], "O4–Si(l)": [1.71], "O4–Mo(s)": [2.22], "O5–Si(l)": [1.73, 1.77]}, "own_bonds_Å": {"Mo1–I2": 2.76, "Mo1–I3": 3.0, "Mo1–O4": 2.02}, "bader_charge_e": -3.0, "bader_charges_e": {"Mo1": 0.72, "I2": -0.39, "I3": -0.35, "O4": -1.38, "O5": -1.6}, "work_function_eV": {"the_layer_alone": 4.76, "with_it": 4.73}, "wavenumbers_cm-1": "76i 38 52 63 75 101 109 129 177 200 311 448 496 537 590", "structure_Å": "Mo1 0.00 0.00 1.50; I2 -0.83 2.30 2.78; I3 2.74 -0.48 2.62; O4 0.19 -2.01 1.36; O5 -2.21 -1.35 1.97; Mo(s) -0.94 0.22 -0.78; Mo(s) 1.02 -1.77 -0.69; Mo(s) 0.06 2.65 0.10; Mo(s) 2.01 0.79 0.14; Si(l) -1.38 -2.59 1.03; Si(l) -3.02 -0.52 0.69; Mo(s) 4.11 -1.10 0.11"}}, "doubts": ["Some of these results are doubtful; see the notes after them."], "notes_on_the_results": {"doubts": ["On PET-MAD 42 of 112 starts of MoO2I2* broke up, so it may split as it lands. Its state is only the lowest that stayed whole.", "On PET-MAD 84 of 112 starts of MoO2I2* on the clean face broke up, so it may split as it lands. Its state is only the lowest that stayed whole."]}, "run_times": ["a search for a fragment's layers with the learned potential PET-MAD (92 atoms): 1,812 s on 16 vCPUs (AMD EPYC).", "anneals by molecular dynamics, and relaxations with a learned potential, and not DFT (72 atoms): 118 s on one shared H100.", "relaxations with a learned potential, and not DFT (72 atoms): 1 s on one shared H100.", "rev-vdW-DF2 relaxation of a slab in our DFT code, 3 runs (72 atoms): 75 to 106 s each on 16 vCPUs (AMD EPYC, Intel Xeon).", "rev-vdW-DF2 single point on a slab in our DFT code, with a search for lower electronic states, 3 runs (72 to 77 atoms): 23 to 535 s each on 16 vCPUs (AMD EPYC, Intel Xeon).", "a search for a fragment's poses with the learned potential PET-MAD (77 atoms): 692 s on 16 vCPUs (Intel Xeon).", "a search for a step's saddles with the learned potential PET-MAD (77 atoms): 583 s on 16 vCPUs (Intel Xeon).", "rev-vdW-DF2 search for a saddle and its ends in our DFT code, with the learned potential PET-MAD choosing the steps (77 atoms): 2,225 s on 16 vCPUs (Intel Xeon).", "r²SCAN+rVV10 single point on a slab in our DFT code, with a search for lower electronic states, 2 runs (72 to 77 atoms): 148 to 201 s each on 16 vCPUs (AMD EPYC).", "optB88-vdW single point on a slab in our DFT code, with a search for lower electronic states, 2 runs (72 to 77 atoms): 59 to 79 s each on 16 vCPUs (Intel Xeon).", "RPBE single point on a slab in our DFT code, with a search for lower electronic states, 2 runs (72 to 77 atoms): 57 to 86 s each on 16 vCPUs (AMD EPYC, Intel Xeon).", "rev-vdW-DF2 force constants of an adsorbate by finite differences in our DFT code (77 atoms): 634 s on 16 vCPUs (Intel Xeon)."]}